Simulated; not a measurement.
{"formula": "Mg3Ga13", "space_group": "Amm2", "property": "optical response and colour of a metal", "method": {"name": "r²SCAN", "program": "dft", "known_error": "In our tests on 21 metals, its reflectance near 633 nm missed the measured one by 4 percentage points in the median, but by 19 to 28 in copper, TiN and AuAl₂, and in an earlier test by 38 in VN."}, "notes": ["The spectrum is that of independent particles, without local fields or spin–orbit coupling. The free electrons' damping isn't calculated, but taken as 0.1 eV. The transitions between bands are smeared by 0.1 eV, and their lifetimes, which would smooth peaks and dips, are left out.", "A reflectance is a flat surface's at normal incidence, and the colour is that of its mirror reflection in daylight. They and ε are means over polarisations. The film is free-standing and has that mean ε, and the sunlight is AM1.5G. The sphere is far smaller than the wavelength, and a value for a range is a mean over photon energy.", "The lowest plasmon is taken as the first energy at which ε₁ rises through zero with an ε₂ under 2, or under 5 if that zero is sharp. The strongest peak of energy loss can lie far higher. Over 8 eV ε₁ often grazes zero, so the plasmon can be many eV wide, and another zero could have counted. Its energy hasn't been tested against measurement."], "structure": {"cell": {"a": 8.226, "b": 8.256, "c": 8.476}, "sites": [["Mg", "2a", 0, 0, 0], ["Mg", "4c", 0.2684, 0, 0.2639], ["Ga", "2a", 0, 0, 0.493], ["Ga", "2b", 0.5, 0, 0.5269], ["Ga", "2b", 0.5, 0, 1.0048], ["Ga", "4c", 0.2351, 0, 0.749], ["Ga", "4d", 0, 0.2452, 0.2515], ["Ga", "4e", 0.5, 0.2339, 0.771], ["Ga", "8f", 0.252, 0.2514, 0.5104]], "relaxed_in": "r²SCAN", "starting_structure": "a calculated one from the Alexandria database"}, "values": {"unscreened_plasma_energy_of_free_electrons_eV": 6.99, "least_unscreened_plasma_energy_over_polarisations_eV": 6.83, "polarisation_of_plasmon_and_onset": "none, as they are those of the mean ε", "lowest_plasmon_eV": 13.62, "interband_onset_eV": null, "reflectance_percent": {"450 nm": 90, "550 nm": 90, "633 nm": 90, "650 nm": 90}, "permittivity_at_633_nm": {"ε1": -52, "ε2": 23}, "interband_ε2": {"0.5 eV": 329, "0.75 eV": 177, "1 eV": 114, "1.25 eV": 71, "1.5 eV": 46, "2 eV": 21, "3 eV": 6.8, "5 eV": 1.3}, "plasmonic_quality_−ε1/ε2_at_633_nm": 2.2, "colour_CIELAB": {"L*": 96, "a*": 0, "b*": 0, "C*": 0}, "sunlight_absorbed_by_an_opaque_piece_percent": 10, "daylight_through_a_10_nm_film_percent": 9, "width_of_hyperbolic_range_eV": 0.0, "absorption_of_a_small_sphere_in_water_um2_per_um3": {"400 to 700 nm": 2.9, "700 to 1350 nm": 0.78}, "mean_interband_ε2_from_800_to_2500_nm": 130}, "ground_state": {"method": "r²SCAN", "program": "dft", "energy_above_hull_meV_per_atom": 110, "magnetic_order": "none"}, "notes_on_the_results": {"notes": ["The free electrons' plasma energy is 6.99 eV (7.1 along a, 6.8 along b and 7.0 along c). With the transitions between bands, the lowest plasmon lies at 13.62 eV, where the mean ε₁ rises through zero and ε₂, with the free electrons' part, is 0.05.", "The mean ε₂ of the transitions between bands is already over 1 at 0.3 eV, the lowest energy that is looked at, so no onset is given. A clear window, in which it stays under 1 just above the plasmon, is looked for only where the plasmon lies under 5 eV.", "At 633 nm, depending on the polarisation, it reflects 91% along a, 88% along b and 91% along c, a contrast of 3 points.", "The absorption of a small sphere of it in water has no strong, clear peak between 0.5 and 5 eV, but rises to 30 μm² per μm³ by 5 eV. The sphere's plasmon needs ε₁ near −3.5 and a small ε₂."]}, "run_times": {"this_property": ["r²SCAN single point with independent-particle optics (16 atoms, 216 k-points, 187 bands, k·p interpolation between the k-points): 4.7 min on 4 vCPUs (AMD EPYC)."]}}